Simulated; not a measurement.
{"formula": "Ag2ZrF6", "space_group": "P4_2/mnm", "property": "surface energy and band edges", "of": {"face": "(0 0 1)", "termination": "Ag, with 2 F at 0.27 Å beneath it as cut"}, "method": {"name": "r²SCAN on a slab, with HSE06 for the band edges that are marked so", "program": "dft", "known_error": "In our tests on ten faces, ionisation energies were on average 0.4 eV off in HSE06 and 0.8 in r²SCAN, and up to 1.1 and 1.7 too low (MgO), and seven faces' affinities 0.3 and 0.4 eV off on average, and up to 0.9 and 1.2; the surface energy is untested."}, "notes": ["The cut breaks 14.2 Ag–F (2.54 Å) bonds per nm², for the two new faces together.", "The slab is bare and stoichiometric. A learned potential (PET-OMat) chose its cut and starting positions, from which r²SCAN relaxed it, with its middle held. A reconstruction may have been missed.", "The remaining notes are on the crystal's structure and ground state.", "r²SCAN puts Cu's and Ag's filled d levels too high, so such a compound's gap is typically 1 to 2 eV too narrow, and can close."], "caution": "The crystal's structure or ground state is in some doubt; see the notes after the results.", "values": {"surface_energy_J_per_m2": 0.22, "ionisation_energy_eV": 5.8, "electron_affinity_eV": 2.98, "ionisation_energy_hse06_eV": 6.85, "electron_affinity_hse06_eV": 2.45, "gap_at_face_eV": 2.82, "tensile_surface_stress_averaged_over_directions_N_per_m": 0.1, "outer_atoms_move_out_from_slab_middle_A": {"Ag": -0.13}}, "structure": {"cell": {"a": 5.303, "c": 10.72}, "sites": [["Ag", "4e", 0, 0, 0.337], ["Zr", "2a", 0, 0, 0], ["F", "4f", 0.2686, 0.2686, 0], ["F", "8j", 0.3159, 0.3159, 0.3622]], "relaxed_in": "r²SCAN", "starting_structure": "a calculated one from the Alexandria database", "slab": {"atoms": 36, "thickness_A": 21.4, "surface_cell": {"a": 5.3, "b": 5.3, "gamma": 90.0}}}, "ground_state": {"method": "r²SCAN", "program": "dft", "energy_above_hull_meV_per_atom": 53, "magnetic_order": "none"}, "notes_on_the_results": {"notes": ["The remaining notes are on the crystal's structure and ground state.", "The crystal lies 53 meV per atom above another structure of this formula, one built by analogy with a form of K₂ZrF₆, in space group C2/c."]}, "run_times": {"this_property": ["The learned potential PET-OMat, first guess at the structure, which DFT may not use (18 atoms): 12 s on 4 vCPUs (AMD EPYC).", "The learned potential PET-OMat, screening and relaxations of candidate slabs, 3 runs (at most 128 atoms): from 1.9 min (1 face) to 11 min (13 faces) on 16 vCPUs (AMD EPYC), summing to 16 min.", "r²SCAN relaxation in a fixed cell (18 atoms, 16 k-points, cell with vacuum, 4 steps): 21 s on 4 vCPUs (Intel Xeon).", "r²SCAN relaxation in a fixed cell, 5 runs (cell with vacuum): from 21 s (36 atoms, 16 k-points, 5 steps) to 2.2 min (90 atoms, 8 k-points, 13 steps) on 16 vCPUs (Intel Xeon), summing to 5.0 min.", "r²SCAN single point, 7 runs: from 10 s (18 atoms, 48 k-points) to 42 s (54 atoms, 4 k-points, cell with vacuum) on 4 vCPUs (Intel Xeon), summing to 2.4 min.", "r²SCAN single point, 5 runs (cell with vacuum): from 22 s (54 atoms, 6 k-points) to 42 s (90 atoms, 8 k-points) on 16 vCPUs (Intel Xeon), summing to 2.5 min.", "r²SCAN single point with band energies, 3 runs (cell with vacuum): from 37 s (36 atoms, 16 k-points, bands at 17 k-points) to 2.4 min (90 atoms, 6 k-points, bands at 14 k-points) on 16 vCPUs (Intel Xeon), summing to 4.7 min.", "r²SCAN single point with band energies, 2 runs (18 atoms, bands at 1 k-point): 9 s (32 k-points) and 10 s (75 k-points) on 4 vCPUs (Intel Xeon).", "HSE06 single point, 4 runs: from 18 s (18 atoms, 75 k-points) to 2.6 min (54 atoms, 6 k-points, cell with vacuum) on 16 vCPUs (Intel Xeon), summing to 5.7 min.", "Together these used 9.3 vCPU-hours.", "These runs were for 3 cuts of its faces together."]}}